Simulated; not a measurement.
{"formula": "AgScZrSe4", "space_group": "Imma", "property": "effective masses", "method": {"name": "r²SCAN+rVV10 without spin–orbit coupling or phonons, as the bare bands' conductivity masses, averaged over each edge's carriers at 300 K", "program": "The DFT code and BoltzTraP2 26.3.1"}, "notes": ["A carrier's mass is the harmonic mean over directions.", "The distance to the next band is the least at one k-point, among the states within 0.1 eV of the edge.", "The remaining notes are on the crystal's structure and ground state.", "r²SCAN+rVV10 puts Cu's and Ag's filled d levels too high, so such a compound's gap is typically 0.6 to 1.1 eV too narrow, and can close."], "caution": "Some of these results are doubtful; see the notes after them.", "values": {"electron_mass_mₑ": 0.33, "electron_masses_by_direction_mₑ": {"along b": 0.26, "along a": 0.36, "along c": 0.43}, "electron_density_of_states_mass_mₑ": 0.3, "effective_density_of_conduction_states_at_300_K_per_cm3": 4.1e+18, "conduction_bottom_at": "Γ", "distance_to_the_next_conduction_band_eV": 0.13, "hole_mass_mₑ": 0.48, "hole_masses_by_direction_mₑ": {"along a": 0.3, "along c": 0.53, "along b": 0.96}, "hole_density_of_states_mass_mₑ": 0.6, "effective_density_of_valence_states_at_300_K_per_cm3": 1.2e+19, "valence_top_at": "Γ", "distance_to_the_next_valence_band_eV": 0.0}, "structure": {"cell": {"a": 7.889, "b": 7.914, "c": 11.181}, "sites": [["Ag", "4e", 0, 0.25, 0.6204], ["Sc", "4a", 0, 0, 0], ["Zr", "4c", 0.25, 0.25, 0.25], ["Se", "8h", 0, 0.0162, 0.2434], ["Se", "8i", 0.2318, 0.25, 0.0106]], "relaxed_in": "r²SCAN+rVV10", "starting_structure": "a calculated one from the Alexandria database"}, "ground_state": {"method": "r²SCAN+rVV10", "program": "dft", "energy_above_hull_meV_per_atom": 6, "magnetic_order": "none"}, "notes_on_the_results": {"notes": ["The gap of these bands, 0.47 eV, is well under HSE06's with spin–orbit coupling, 0.82, so a light band's mass is probably too light."], "on_the_method": {"known_error": "These bands' gap is far from HSE06's, which our tests don't cover, and a light band's mass can then be off by a factor of two or more."}}, "run_times": {"this_property": ["r²SCAN+rVV10 single point with band energies, 6 runs (14 atoms, 4×4×4 k-mesh): from 10 s (bands at 33 k-points) to 28 s (bands at 320 k-points) on 16 vCPUs (AMD EPYC), summing to 2.2 min.", "BoltzTraP2, band interpolation and Boltzmann transport (14 atoms, 6 bands, 656 irreducible k-points): 14 s on 4 vCPUs (AMD EPYC).", "Together these used 36 vCPU-minutes."]}}